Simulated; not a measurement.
{"formula": "ScHf5N6", "space_group": "C2/m", "property": "shifts of the vibrations at Γ with pressure", "method": {"name": "harmonic modes at Γ, from force constants by perturbation theory in r²SCAN, in cells with 2% less and more volume, with the shape and atoms relaxed", "program": "The DFT code, with our own scripts for the modes and their slopes", "known_error": "In our only test on a metal, Sb, the slope was nearly twice the measured one, while in 14 insulators without moments, half of 62 measured slopes, all under 10 cm⁻¹ per GPa, were met within 0.4."}, "notes": ["A Grüneisen parameter is −d ln ν/d ln V, and a slope is that times the frequency over the bulk modulus, both at zero pressure and 0 K.", "In our tests, two codes' Grüneisen parameters differed by up to 0.15 for lines above 170 cm⁻¹, and mostly by up to 0.4 for those from 90 to 150, and none under 90 was compared. For a line near 90 cm⁻¹ that pressure softens fast, they were −5.9 and −4.4.", "In our tests on 20 non-magnetic metals in r²SCAN, 1.5 times the k-points along each axis changed the highest line's Grüneisen parameter by 3% or less in 18, and by 10 and 14% in the other two.", "The cell's angles change too, so the axes' changes needn't add up to the volume's.", "The k-points can move a metal's low modes far: in our tests a denser mesh raised one by half in one metal, and made a large imaginary one real in another.", "The values leave out spin–orbit coupling."], "caution": "Some of these results are doubtful; see the notes after them.", "values": {"highest_mode_slope_cm-1_per_GPa": 3.4, "highest_mode_gruneisen_parameter": 1.72, "least_gruneisen_parameter_of_modes_from_50_cm-1": 1.4, "modes": [{"frequency_cm-1": 111, "symmetry": "Bg", "allowed_in": "Raman", "gruneisen_parameter": 2.9, "slope_cm-1_per_GPa": 1.2, "kinetic_energy_and_motion": "Hf 100%"}, {"frequency_cm-1": 117, "symmetry": "Bu", "allowed_in": "infrared", "gruneisen_parameter": 2.7, "slope_cm-1_per_GPa": 1.2, "kinetic_energy_and_motion": "Hf 99%"}, {"frequency_cm-1": 122, "symmetry": "Au", "allowed_in": "infrared", "gruneisen_parameter": 2.5, "slope_cm-1_per_GPa": 1.1, "kinetic_energy_and_motion": "Hf 99%"}, {"frequency_cm-1": 129, "symmetry": "Bg", "allowed_in": "Raman", "gruneisen_parameter": 2.1, "slope_cm-1_per_GPa": 1.0, "kinetic_energy_and_motion": "Hf 100%"}, {"frequency_cm-1": 133, "symmetry": "Bu", "allowed_in": "infrared", "gruneisen_parameter": 2.4, "slope_cm-1_per_GPa": 1.2, "kinetic_energy_and_motion": "Hf 96%"}, {"frequency_cm-1": 139, "symmetry": "Bu", "allowed_in": "infrared", "gruneisen_parameter": 2.0, "slope_cm-1_per_GPa": 1.1, "kinetic_energy_and_motion": "Hf 95%"}, {"frequency_cm-1": 145, "symmetry": "Ag", "allowed_in": "Raman", "gruneisen_parameter": 2.2, "slope_cm-1_per_GPa": 1.1, "kinetic_energy_and_motion": "Hf 99%"}, {"frequency_cm-1": 145, "symmetry": "Au", "allowed_in": "infrared", "gruneisen_parameter": 1.8, "slope_cm-1_per_GPa": 0.9, "kinetic_energy_and_motion": "Hf 99%"}, {"frequency_cm-1": 152, "symmetry": "Ag", "allowed_in": "Raman", "gruneisen_parameter": 1.6, "slope_cm-1_per_GPa": 0.9, "kinetic_energy_and_motion": "Hf 99%"}, {"frequency_cm-1": 158, "symmetry": "Bg", "allowed_in": "Raman", "gruneisen_parameter": 1.4, "slope_cm-1_per_GPa": 0.8, "kinetic_energy_and_motion": "Hf 99%"}, {"frequency_cm-1": 159, "symmetry": "Bu", "allowed_in": "infrared", "gruneisen_parameter": 1.8, "slope_cm-1_per_GPa": 1.0, "kinetic_energy_and_motion": "Hf 99%"}, {"frequency_cm-1": 166, "symmetry": "Bg", "allowed_in": "Raman", "gruneisen_parameter": 1.5, "slope_cm-1_per_GPa": 0.9, "kinetic_energy_and_motion": "Hf 99%"}, {"frequency_cm-1": 255, "symmetry": "Au", "allowed_in": "infrared", "gruneisen_parameter": 1.84, "slope_cm-1_per_GPa": 1.7, "kinetic_energy_and_motion": "Sc 89%"}, {"frequency_cm-1": 255, "symmetry": "Bu", "allowed_in": "infrared", "gruneisen_parameter": 1.78, "slope_cm-1_per_GPa": 1.7, "kinetic_energy_and_motion": "Sc 85%"}, {"frequency_cm-1": 263, "symmetry": "Bu", "allowed_in": "infrared", "gruneisen_parameter": 1.75, "slope_cm-1_per_GPa": 1.7, "kinetic_energy_and_motion": "Sc 86%"}, {"frequency_cm-1": 476, "symmetry": "Bg", "allowed_in": "Raman", "gruneisen_parameter": 1.98, "slope_cm-1_per_GPa": 3.5, "kinetic_energy_and_motion": "N 99%; stretches Hf–N"}, {"frequency_cm-1": 480, "symmetry": "Bu", "allowed_in": "infrared", "gruneisen_parameter": 1.94, "slope_cm-1_per_GPa": 3.4, "kinetic_energy_and_motion": "N 98%; stretches Hf–N"}, {"frequency_cm-1": 483, "symmetry": "Ag", "allowed_in": "Raman", "gruneisen_parameter": 1.76, "slope_cm-1_per_GPa": 3.1, "kinetic_energy_and_motion": "N 99%; stretches Hf–N"}, {"frequency_cm-1": 491, "symmetry": "Bg", "allowed_in": "Raman", "gruneisen_parameter": 1.71, "slope_cm-1_per_GPa": 3.1, "kinetic_energy_and_motion": "N 99%; stretches Hf–N"}, {"frequency_cm-1": 494, "symmetry": "Au", "allowed_in": "infrared", "gruneisen_parameter": 1.82, "slope_cm-1_per_GPa": 3.3, "kinetic_energy_and_motion": "N 99%; stretches Hf–N"}, {"frequency_cm-1": 496, "symmetry": "Au", "allowed_in": "infrared", "gruneisen_parameter": 1.91, "slope_cm-1_per_GPa": 3.5, "kinetic_energy_and_motion": "N 97%; stretches Hf–N"}, {"frequency_cm-1": 497, "symmetry": "Bu", "allowed_in": "infrared", "gruneisen_parameter": 1.88, "slope_cm-1_per_GPa": 3.5, "kinetic_energy_and_motion": "N 97%; stretches Hf–N"}, {"frequency_cm-1": 499, "symmetry": "Ag", "allowed_in": "Raman", "gruneisen_parameter": 1.8, "slope_cm-1_per_GPa": 3.3, "kinetic_energy_and_motion": "N 100%; stretches Hf–N"}, {"frequency_cm-1": 500, "symmetry": "Bu", "allowed_in": "infrared", "gruneisen_parameter": 1.86, "slope_cm-1_per_GPa": 3.4, "kinetic_energy_and_motion": "N 90%; stretches Hf–N"}, {"frequency_cm-1": 500, "symmetry": "Au", "allowed_in": "infrared", "gruneisen_parameter": 1.89, "slope_cm-1_per_GPa": 3.5, "kinetic_energy_and_motion": "N 92%; stretches Hf–N"}, {"frequency_cm-1": 503, "symmetry": "Bu", "allowed_in": "infrared", "gruneisen_parameter": 1.87, "slope_cm-1_per_GPa": 3.5, "kinetic_energy_and_motion": "N 91%; stretches Hf–N"}, {"frequency_cm-1": 513, "symmetry": "Bg", "allowed_in": "Raman", "gruneisen_parameter": 1.78, "slope_cm-1_per_GPa": 3.4, "kinetic_energy_and_motion": "N 100%; stretches Hf–N"}, {"frequency_cm-1": 516, "symmetry": "Au", "allowed_in": "infrared", "gruneisen_parameter": 1.82, "slope_cm-1_per_GPa": 3.5, "kinetic_energy_and_motion": "N 100%; stretches Hf–N"}, {"frequency_cm-1": 517, "symmetry": "Ag", "allowed_in": "Raman", "gruneisen_parameter": 1.84, "slope_cm-1_per_GPa": 3.5, "kinetic_energy_and_motion": "N 100%; stretches Hf–N"}, {"frequency_cm-1": 522, "symmetry": "Ag", "allowed_in": "Raman", "gruneisen_parameter": 1.78, "slope_cm-1_per_GPa": 3.4, "kinetic_energy_and_motion": "N 100%; stretches Hf–N"}, {"frequency_cm-1": 524, "symmetry": "Ag", "allowed_in": "Raman", "gruneisen_parameter": 1.77, "slope_cm-1_per_GPa": 3.4, "kinetic_energy_and_motion": "N 100%; stretches Hf–N"}, {"frequency_cm-1": 526, "symmetry": "Bg", "allowed_in": "Raman", "gruneisen_parameter": 1.76, "slope_cm-1_per_GPa": 3.4, "kinetic_energy_and_motion": "N 100%; stretches Hf–N"}, {"frequency_cm-1": 536, "symmetry": "Bu", "allowed_in": "infrared", "gruneisen_parameter": 1.72, "slope_cm-1_per_GPa": 3.4, "kinetic_energy_and_motion": "N 99%; stretches Hf–N"}], "bulk_modulus_GPa": 270, "percent_change_of_axes_for_1_percent_of_volume": {"a": 0.33, "b": 0.34, "c": 0.33}}, "structure": {"cell": {"a": 5.533, "b": 9.583, "c": 5.533, "beta": 109.45}, "sites": [["Sc", "2a", 0, 0, 0], ["Hf", "2d", 0, 0.5, 0.5], ["Hf", "4g", 0, 0.3336, 0], ["Hf", "4h", 0, 0.1644, 0.5], ["N", "4i", 0.2502, 0, 0.7518], ["N", "8j", 0.2496, 0.3332, 0.7487]], "relaxed_in": "r²SCAN", "starting_structure": "a calculated one from the Alexandria database"}, "ground_state": {"method": "r²SCAN", "program": "dft", "energy_above_hull_meV_per_atom": 14, "magnetic_order": "none"}, "notes_on_the_results": {"notes": ["If it's really a metal, free electrons largely hide the infrared lines.", "A separate calculation of its harmonic spectrum, by frozen waves, found no imaginary mode at its own wavevectors."]}, "run_times": {"this_property": ["r²SCAN relaxation in a fixed cell, 7 runs (12 atoms, 9×9×9 k-mesh): from 18 s (3 steps) to 39 s (2 steps) on 16 vCPUs, summing to 3.0 min.", "r²SCAN DFPT Γ-point phonons with their ground state, 3 runs (12 atoms, 9×9×9 k-mesh): 39 to 50 min each on 16 vCPUs (AMD EPYC), summing to 2.2 h.", "Together these used 36 vCPU-hours."]}}